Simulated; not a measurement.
{"formula": "SrPbZn2O2S2", "space_group": "P3m1", "property": "relaxed structure and formation energy", "method": {"name": "r²SCAN", "program": "dft", "known_error": "On layered and molecular crystals in our tests, it missed measured formation enthalpies by 0.09 eV per atom on average, and without dispersion forces made volumes 4% too large. Its competing phases and elements may have used any of our builds. Put on one zero, their energies agreed within 0.13 meV per atom in nine of ten, but about one magnetic run in fifty ended in another state."}, "notes": ["A learned potential took the relaxation's first steps, and DFT finished it. No distortion of lower symmetry was looked for, except any that an order of spins or orbitals brings, so the crystal may be unstable against one.", "The values with spin–orbit coupling rest on a further run, with no atom moved. All the others leave it out. In our tests on four compounds of Pb, formation energies lay 0.12 eV per atom below measured enthalpies on average without the coupling, and 0.03 below with it.", "The hull is built from a list of measured and predicted phases of these elements, in the same method. Most of those were relaxed by a learned potential and then loosely by DFT, which in a few left the potential's cell as it was.", "Without spin–orbit coupling, which lowers free atoms of Tl, Pb, Bi and Po, the cohesive energy is too high.", "A label such as Zn1 counts that element's sites, in the structure's order.", "Our list of phases has no other structure of this formula, so none was compared.", "The gap in r²SCAN is typically 20 to 30% too narrow, by our tests.", "With spin–orbit coupling a gap in r²SCAN is usually too narrow, so it needn't be nearer the real one than the gap without."], "values": {"formation_energy_eV_per_atom": -1.565, "energy_above_hull_meV_per_atom": 41, "cohesive_energy_eV_per_atom": 3.96, "band_gap_eV": 2.74, "gap_is_direct": false, "least_direct_gap_eV": 2.76, "density_g_per_cm3": 5.62, "volume_Å3_per_atom": 19.27, "magnetic_order": "none", "formation_energy_with_spin_orbit_eV_per_atom": -1.529, "band_gap_with_spin_orbit_eV": 2.58, "least_direct_gap_with_spin_orbit_eV": 2.58, "dimensions_of_bonding": 2, "is_polar": true, "nearest_neighbours_Å": {"Zn–O": 1.9, "Sr–O": 2.37, "Zn–S": 2.39, "Pb–O": 2.42}, "neighbours": {"Sr": "3 O at 2.37 Å and 3 S at 3.22 Å [1 more S at 3.52 Å]", "Pb": "3 O at 2.42 Å and 3 S at 3.25 Å [1 more S at 3.69 Å]", "Zn1 and Zn2": "1 O at 1.90 to 1.92 Å and 3 S at 2.39 Å [ZnOS₃ tetrahedron]", "O1": "1 Zn at 1.90 Å and 3 Sr at 2.37 Å", "O2": "1 Zn at 1.92 Å and 3 Pb at 2.42 Å", "S1": "3 Zn at 2.39 Å and 3 Pb at 3.25 Å", "S2": "3 Zn at 2.39 Å and 3 Sr at 3.22 Å"}, "shortest_distances_of_other_pairs_Å": {"Sr–Zn": 3.49, "Pb–Zn": 3.62, "Sr–Sr": 3.87, "Pb–Pb": 3.87, "Zn–Zn": 3.87}, "lowest_mixture_of_other_formulas": [{"formula": "ZnO", "space_group": "P6_3mc", "share_of_atoms": 0.5, "formation_energy_eV_per_atom": -1.636, "structure_is_from": "the Materials Project"}, {"formula": "SrPbS2", "space_group": "P4/mmm", "share_of_atoms": 0.5, "formation_energy_eV_per_atom": -1.576, "structure_is_from": "OQMD"}], "energy_above_that_mixture_meV_per_atom": 41}, "structure": {"cell": {"a": 3.868, "c": 11.895}, "sites": [["Sr", "1a", 0, 0, 0], ["Pb", "1b", "1/3", "2/3", 0.4948], ["Zn", "1c", "2/3", "1/3", 0.2257], ["Zn", "1c", "2/3", "1/3", 0.7344], ["O", "1c", "2/3", "1/3", 0.0659], ["O", "1c", "2/3", "1/3", 0.5731], ["S", "1a", 0, 0, 0.2961], ["S", "1b", "1/3", "2/3", 0.8049]], "relaxed_in": "r²SCAN", "before_relaxation": {"source": "a calculated one from the Open Quantum Materials Database", "space_group": "P3m1", "cell": {"a": 3.88, "c": 11.888}, "sites": [["Sr", "1a", 0, 0, 0], ["Pb", "1b", "1/3", "2/3", 0.4929], ["Zn", "1c", "2/3", "1/3", 0.2274], ["Zn", "1c", "2/3", "1/3", 0.7355], ["O", "1c", "2/3", "1/3", 0.0656], ["O", "1c", "2/3", "1/3", 0.572], ["S", "1a", 0, 0, 0.2991], ["S", "1b", "1/3", "2/3", 0.8067]]}}, "notes_on_the_results": {"notes": ["Through its 3 O and 3 S, Sr shares edges with 6 Sr and 3 Zn, and corners with 6 Zn. Through its 3 O and 3 S, Pb shares edges with 6 Pb and 3 Zn, and corners with 6 Zn. Through its 1 O and 3 S, Zn1 shares edges with 3 Pb, and corners with 3 Sr, 3 Pb and 6 Zn (Zn–S–Zn 108°). Through its 1 O and 3 S, Zn2 shares edges with 3 Sr, and corners with 3 Sr, 3 Pb and 6 Zn (Zn–S–Zn 108°).", "The strongest bonds, judged by their lengths, form layers, and the shortest contact between those is Pb–S at 3.25 Å. The longer bonds between the layers would make it count as three-dimensional if all were about 0.1 Å shorter, so calling it layered says little about how firmly the layers hold.", "The formation energy is relative to fcc Sr (ferromagnetic in r²SCAN, unlike the real metal; the moments lower that metal by about 8 meV per Sr atom), fcc Pb, hcp Zn, O₂ molecules and orthorhombic S₈.", "No moments survive from a start with parallel spins.", "The band gap is indirect, from a point near k = (0.17, 0.17, 0) to A. The least direct gap lies at A. Here k is in the reciprocal axes of the conventional cell."]}, "run_times": {"relaxation_and_ground_state": ["The learned potential PET-MAD, first guess at the structure, which DFT may not use (8 atoms): 12 s on 4 vCPUs (AMD EPYC).", "r²SCAN single point, 2 runs (8 atoms): 10 s (50 k-points) and 17 s (72 k-points, spin-polarised) on 4 vCPUs (Intel Xeon).", "r²SCAN relaxation (8 atoms, 72 k-points, 7 steps): 27 s on 4 vCPUs (Intel Xeon).", "r²SCAN relaxation (8 atoms, 400 k-points, 3 steps): 14 s on 16 vCPUs (Intel Xeon).", "r²SCAN single point with band energies, 2 runs (8 atoms, 72 k-points): 9 s (bands at 27 k-points) and 20 s (bands at 55 k-points) on 4 vCPUs (Intel Xeon).", "r²SCAN+SOC single point with band energies (8 atoms, 50 k-points, bands at 6 k-points): 24 s on 4 vCPUs (Intel Xeon).", "r²SCAN+SOC single point with band energies (8 atoms, 50 k-points, with a search for the band edges over many further k-points): 18 s on 16 vCPUs (Intel Xeon).", "Together these used 16 vCPU-minutes."]}}